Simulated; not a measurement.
{"formula": "Rb3PuO4", "space_group": "P2/c", "property": "refractive index and optical absorption", "method": {"name": "r²SCAN by independent particles, moved to HSE06's gap, without excitons, local fields, phonons or spin–orbit coupling", "program": "dft", "known_error": "We have no test on magnets, and in our tests on 54 other crystals with direct gaps over 1.2 eV, it missed the refractive index measured below the gap by 3% on average."}, "notes": ["Spin–orbit coupling, which is left out, splits a partly filled f shell, and may change the gap and this spectrum markedly.", "The onsets share the error of HSE06's gap. We have no test on such magnets, and in our tests on four magnetic dioxides of actinides HSE06 missed the measured gap by 0.3 eV on average.", "The remaining notes are on the crystal's structure and ground state.", "A partly filled 5f shell has several states in r²SCAN, and a calculation can end in one that is up to 0.1 eV per atom above the lowest, with another gap and another ranking of the magnetic orders.", "r²SCAN puts the filled 5f levels of plutonium too high and the empty ones too low, so the real gap may be much wider than r²SCAN's, as it was by 1.5 to 2 eV in our tests of three dioxides.", "r²SCAN can choose the wrong magnetic order, or give one to a crystal that really has none."], "caution": "Some of these results are doubtful; see the notes after them.", "values": {"refractive_index_at_long_wavelengths": 1.84, "electronic_permittivity": 3.38, "refractive_index_at_589_nm": 1.89, "refractive_index_at_589_nm_by_polarisation": {"at 16° from a": 1.8, "at 25° from b": 1.91, "at 38° from c": 1.96}, "birefringence_at_long_wavelengths": 0.132, "birefringence_at_589_nm": 0.156, "abbe_number": 17, "onset_of_direct_absorption_at_1_per_μm_eV": 2.87, "onset_above_band_gap_eV": 0.08, "onset_of_direct_absorption_at_10_per_μm_eV": 4.64, "direct_absorption_at_589_nm_per_μm": 0, "efficiency_of_an_ideal_solar_cell_0.5_μm_thick_by_direct_absorption_percent": 5.1}, "structure": {"cell": {"a": 6.882, "b": 7.755, "c": 6.313, "beta": 109.02}, "sites": [["Rb", "2e", 0, 0.1167, 0.25], ["Rb", "2e", 0, 0.6373, 0.25], ["Rb", "2f", 0.5, 0.3875, 0.25], ["Pu", "2f", 0.5, 0.8923, 0.25], ["O", "4g", 0.3011, 0.2952, 0.5769], ["O", "4g", 0.3274, 0.0832, 0.0137]], "relaxed_in": "r²SCAN", "starting_structure": "a calculated one from the Alexandria database"}, "ground_state": {"method": "r²SCAN", "program": "dft", "energy_above_hull_meV_per_atom": 0, "magnetic_order": "antiferromagnetic"}, "notes_on_the_results": {"notes": ["Every transition is moved up by 1.61 eV, which makes the least direct gap 2.79 eV, as in HSE06. That is also its band gap.", "The transition across r²SCAN's least direct gap is forbidden or nearly so: its Kane energy 2|p|²/m is under 0.01 eV. No transition at that point up to 3.0 eV higher has a mean Kane energy of 1 eV.", "Some polarisation reaches 1 per μm at 2.86 eV, and at 3.65 eV all of them do, a spread of 0.80 eV. The first polarisation lies at 16° from c and the last at 46° from a, 79° apart. In between, the strongest absorption falls back to 0.88 per μm, at 3.01 eV.", "Up to 10 eV, the mean ε₂, smoothed by 0.1 eV, has peaks of 0.41 at 3.4 eV and 3.5 at 6.8 eV.", "Sunlight (AM1.5G) offers 3.2 mA/cm² above the band gap of 2.79 eV, of which a film 500 nm thick on a mirror, with no reflection at its front, absorbs 2.3. With only the radiative loss of a perfect absorber with that gap, a film's efficiency would be 5.1%. That is as uncertain as the absorption near the edge.", "The shift exceeds the gap that it corrects, so the strength of the absorption near the edge is uncertain. Where that absorption is strong, the index is uncertain too, even at long wavelengths. In a magnet one shift for all transitions is crude, and those within an ion's own shell, which colour many such crystals, are missing. Its magnetic order, with its orbitals, has less symmetry than the given structure, and so adds to any difference between polarisations. Domains, or warmth, would average that part out. With Pu, spin–orbit coupling could lower the edge by anything from almost nothing to about 1.2 eV, and no value from this spectrum is corrected for that. If p, d or f levels of Pu form a band edge, spin–orbit coupling mixes them, which can brighten a weak or forbidden transition, though not one that parity forbids, and can shrink the spread between polarisations. r²SCAN misplaces the f levels of Pu, so the transitions from or to them are unreliable.", "The remaining notes are on the crystal's structure and ground state.", "The ground state's moments on plutonium are the spins alone, without the orbital moments that spin–orbit coupling brings. The real moments on plutonium, and their order, may be quite different, or they may vanish."]}, "run_times": {"this_property": ["HSE06 single point with band energies, 2 runs (32 atoms, 12 k-points, bands at 6 k-points, spin-polarised): 12 to 22 min each on 32 vCPUs.", "PBEsol+U single point, 2 runs (32 atoms, 4 k-points, spin-polarised): 11 to 50 s each on 4 vCPUs.", "PBEsol+U search for the lowest filling of the orbitals (32 atoms, 4 k-points, spin-polarised, light settings): 5.8 min on 4 vCPUs (Intel Xeon).", "r²SCAN single point with independent-particle optics, 2 runs (32 atoms, 60 k-points, spin-polarised): 3.5 min (1 k-point for the optics, 93 empty bands) and 93 min (170 empty bands, k·p interpolation between the k-points) on 16 vCPUs (Intel Xeon).", "Together these used 44 vCPU-hours."]}}